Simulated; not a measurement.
{"formula": "Rb4InI5", "space_group": "I4", "property": "spin–orbit splittings at the band edges", "method": {"name": "r²SCAN with spin–orbit coupling", "program": "dft", "known_error": "In our tests on 11 semiconductors with no atom heavier than tellurium, r²SCAN's split-off energies were typically 5% under the measured ones (in Carrier and Wei, arXiv:cond-mat/0403409), while its gaps are usually too narrow, and its spin splittings have had only one test against measurement (Sakano et al., arXiv:1205.3005)."}, "notes": ["The bands, and so the gap, were made self-consistent with spin–orbit coupling, with no atom moved.", "Coordinates of k are in the reciprocal axes of the conventional cell.", "The remaining notes are on the crystal's structure and ground state.", "The gap of a halide in r²SCAN+rVV10 is typically 25 to 35% too narrow, by our tests."], "values": {"r²SCAN_gap_without_the_coupling_eV": 3.14, "r²SCAN_gap_with_the_coupling_eV": 3.06, "valence_top_at": "zone-boundary point k = (0.5, 0.5, 0.5)", "conduction_bottom_at": "near k = (0.4, 0.02, 0.5)", "valence_spin_splitting_meV": 0, "conduction_spin_splitting_meV": 2, "conduction_spin_splitting_coefficient_α_eV_Å": "under 0.05"}, "structure": {"cell": {"a": 11.413, "c": 7.242}, "sites": [["Rb", "8c", 0.0978, 0.2989, 0], ["In", "2a", 0, 0, 0.5091], ["I", "2a", 0, 0, 0.0536], ["I", "8c", 0.0972, 0.293, 0.4999]], "relaxed_in": "r²SCAN+rVV10", "starting_structure": "a calculated one from the Alexandria database"}, "ground_state": {"method": "r²SCAN+rVV10", "program": "dft", "energy_above_hull_meV_per_atom": 18, "magnetic_order": "none"}, "notes_on_the_results": {"notes": ["Without the coupling, neither edge is a threefold level that lies clear of the other bands, so no split-off energy is given.", "Spins at the valence edge: the band's two branches lie within 1 meV of each other. The edge is a valley away from the k-points at which time reversal makes them meet, so it has no linear coefficient.", "Spins at the conduction edge: the band's two branches lie 2.2 meV apart. The edge lies 0.058 Å⁻¹ from the zone-boundary point k = (0.5, 0, 0.5), where time reversal makes them meet, and under 1 meV lower than the band there. Near that point they have no splitting that is linear in k, or one with a coefficient under 0.05 eV Å. The fit gives about 0.029, which is too small to be resolved here."]}, "run_times": {"this_property": ["r²SCAN single point, 2 runs (10 atoms): 19 s (24 k-points) and 38 s (96 k-points) on 4 vCPUs (Intel Xeon).", "r²SCAN single point with band energies, 2 runs (10 atoms, 24 k-points): 42 s (bands at 38 k-points) and 43 s (bands at 30 k-points) on 4 vCPUs (Intel Xeon).", "r²SCAN+SOC single point with band energies (10 atoms, 24 k-points, with a search for the band edges over many further k-points): 3.4 min on 16 vCPUs (Intel Xeon).", "Together these used 64 vCPU-minutes."]}}